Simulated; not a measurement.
{"formula": "CaZnOSe", "space_group": "Cmc2_1", "property": "relaxed structure and formation energy", "method": {"name": "r²SCAN", "program": "dft", "known_error": "On compounds other than oxides and halides in our tests, it missed measured formation enthalpies by 0.06 eV per atom and volumes by 1.6% on average. Its competing phases and elements may have used any of our builds. Put on one zero, their energies agreed within 0.13 meV per atom in nine of ten, but about one magnetic run in fifty ended in another state."}, "notes": ["A learned potential took the relaxation's first steps, and DFT finished it. No distortion of lower symmetry was looked for, except any that an order of spins or orbitals brings, so the crystal may be unstable against one.", "The hull is built from a list of measured and predicted phases of these elements, in the same method. Most of those were relaxed by a learned potential and then loosely by DFT, which in a few left the potential's cell as it was.", "Our list of phases has no other structure of this formula, so none was compared.", "The gap in r²SCAN is typically 20 to 30% too narrow, by our tests."], "structure": {"cell": {"a": 3.873, "b": 13.333, "c": 5.888}, "sites": [["Ca", "4a", 0, 0.1541, 0], ["Zn", "4a", 0, 0.442, 0.1115], ["O", "4a", 0, 0.4338, 0.4462], ["Se", "4a", 0, 0.1639, 0.4966]], "relaxed_in": "r²SCAN", "before_relaxation": {"source": "a calculated one from the Open Quantum Materials Database", "space_group": "Cmc2_1", "cell": {"a": 3.874, "b": 13.417, "c": 5.913}, "sites": [["Ca", "4a", 0, 0.1547, 0], ["Zn", "4a", 0, 0.441, 0.1113], ["O", "4a", 0, 0.4331, 0.4494], ["Se", "4a", 0, 0.1656, 0.4956]]}}, "values": {"formation_energy_eV_per_atom": -1.999, "energy_above_hull_meV_per_atom": 36, "cohesive_energy_eV_per_atom": 4.23, "band_gap_eV": 2.67, "gap_is_direct": true, "least_direct_gap_eV": 2.67, "density_g_per_cm3": 4.38, "volume_Å3_per_atom": 19.0, "magnetic_order": "none", "dimensions_of_bonding": 3, "is_polar": true, "nearest_neighbours_Å": {"Zn–O": 1.92, "Ca–O": 2.29, "Zn–Se": 2.49}, "neighbours": {"Ca": "2 O at 2.29 Å (116° apart) and 4 Se (1 at 2.93, 1 at 2.97 and 2 at 3.10 Å) [CaO₂Se₄ octahedron, angles 77 to 116°]", "Zn": "2 O at 1.92 and 1.97 Å (124° apart) and 2 Se at 2.49 Å [ZnO₂Se₂ tetrahedron, angles 102 to 124°]", "O": "2 Zn at 1.92 and 1.97 Å (117° apart) and 2 Ca at 2.29 Å", "Se": "2 Zn at 2.49 Å (102° apart) and 4 Ca (1 at 2.93, 1 at 2.97 and 2 at 3.10 Å)"}, "shortest_distances_of_other_pairs_Å": {"Ca–Zn": 3.26, "Zn–Zn": 3.33, "Ca–Ca": 3.87}, "lowest_mixture_of_other_formulas": [{"formula": "CaO", "space_group": "Fm-3m", "share_of_atoms": 0.5, "formation_energy_eV_per_atom": -3.219, "structure_is_from": "the Materials Project"}, {"formula": "ZnSe", "space_group": "F-43m", "share_of_atoms": 0.5, "formation_energy_eV_per_atom": -0.851, "structure_is_from": "the Materials Project"}], "energy_above_that_mixture_meV_per_atom": 36}, "notes_on_the_results": {"notes": ["Through its 2 O and 4 Se, Ca shares edges with 6 Ca and 3 Zn, and corners with 2 Ca (Ca–Se–Ca 175°) and 6 Zn. Through its 2 O and 2 Se, Zn shares edges with 3 Ca, and corners with 6 Ca and 4 Zn (Zn–O/Se–Zn 102 to 117°).", "The formation energy is relative to fcc Ca, hcp Zn, O₂ molecules and trigonal Se.", "No moments survive from a start with parallel spins.", "The band gap is direct, at Γ."]}, "run_times": {"relaxation_and_ground_state": ["The learned potential PET-MAD, first guess at the structure, which DFT may not use (8 atoms): 14 s on 4 vCPUs (AMD EPYC).", "r²SCAN single point, 2 runs (8 atoms): 16 s (60 k-points, spin-polarised) and 16 s (320 k-points) on 4 vCPUs (AMD EPYC).", "r²SCAN relaxation (8 atoms, 60 k-points, 5 steps): 17 s on 4 vCPUs (AMD EPYC).", "r²SCAN single point with band energies, 2 runs (8 atoms, 60 k-points): 10 s (bands at 4 k-points) and 24 s (bands at 83 k-points) on 4 vCPUs (AMD EPYC).", "Together these used 6.5 vCPU-minutes."]}}